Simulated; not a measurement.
{"reaction": "[Fe(H₂O)₆]³⁺ + C₁₀H₁₂N₂O₈⁴⁻ ⇌ [Fe(C₁₀H₁₂N₂O₈)(H₂O)]⁻ + 5 H₂O", "what": "Binding of C₁₀H₁₂N₂O₈⁴⁻, to give Fe(III) with 1 × ethylenediaminetetraacetate, at a net charge of −1", "ligand": {"name": "ethylenediaminetetraacetate", "as_a_neutral_molecule": "C₁₀H₁₆N₂O₈", "SMILES_without_its_movable_protons,_and_with_its_donors_numbered": "[O-:3]C(=[O:7])C[N:1](CC([O-:4])=[O:8])CC[N:2](CC([O-:5])=[O:9])CC([O-:6])=[O:10]"}, "about": "An equilibrium in water at 25 °C and infinite dilution, of the sort that decides what wet etches, cleans and polishes dissolve and keep in solution. A complex here has one central atom, and is given in its lowest form found, with whatever number of bound waters that has. Ions and ligands are crossed to fill series, so many of these species would really precipitate, polymerise or react further, or form too slowly to be seen, and none of that is considered.", "series": ["Binding of C₁₀H₁₂N₂O₈⁴⁻, to give M(III) with 1 × ethylenediaminetetraacetate, at a net charge of −1", "Binding of L, with a charge of −4, to give Fe(III) with 1 × L, at a net charge of −1", "Binding of C₁₀H₁₂N₂O₈⁴⁻, to give Fe(III) with n × ethylenediaminetetraacetate, at a net charge of +3 − 4n"], "method": {"solvent": "There are two models of the water, both inside a continuum. The fuller one gives each solute 12 explicit outer waters, beyond any that are bound to its centre. The other has no outer waters. The continuum has no hydrogen bonds, and hydrates small or highly charged ions too weakly, so without outer waters a reaction that neutralises charge is often too favourable by many powers of ten.", "structures": "The learned potential OrbMol-v2, with a cheap continuum and corrections from DFT, searched the number of bound waters, the donors, the protons' places, the shape and the conformation. The lowest forms were then relaxed in B3LYP-D4 by PySCF, in C-PCM water with SMD's radii, with def2-SVP on H to F, def2-TZVP on heavier atoms (less the main groups' f functions), and diffuse functions on N, chalcogens and halogens. They were ranked by their free energy in ωB97M-V, the main method, less 8 kJ/mol for each bound water, which is our estimate of its gain from outer waters. The lowest was given outer waters, as were any close second and any likely form with one or two more bound waters, which may last only among outer ones. The lowest of those was then taken, by that method and the potential's vibrations, or by DFT's own where those were in doubt. It's used in every method. The model with no outer waters uses the form from which that cluster was begun, which needn't be its own lowest. Except under its clusters, a species is described below as it is with no outer waters.", "outer_waters": "The learned potential searched about 250 arrangements of the outer waters on that form, and B3LYP-D4 relaxed the whole of the likeliest cluster in which the solute keeps its protons and ligands. Its vibrations are from one-sided differences of DFT's forces, less the potential's estimate of their anharmonic error. A solute X has the chemical potential of X(H₂O)₁₂, less that of (H₂O)₁₂ at a twelfth of the liquid's concentration. One minimum so stands for the liquid's many arrangements. Bound waters may come off as it relaxes, which leaves more than 12 outer ones, and those further ones are subtracted at water's own chemical potential. The solute's conformation isn't searched again among the waters, so it may keep an inner hydrogen bond that they would really open. A free ligand, or an ion with only water's ligands, usually has the mean of two or three independent searches. Any CCSD(T) value with outer waters is ωB97M-V's, plus what CCSD(T) changes in the reaction without them, in which each proton is for this counted as H₃O⁺ less H₂O. There is none if a species has another form among the waters.", "free_energies": "All methods share the terms for nuclear motion: a rigid rotor with B3LYP-D4's unscaled harmonic vibrations, from differences of its forces, with Grimme's free-rotor entropy for modes under about 100 cm⁻¹. Small imaginary wavenumbers, which waters' nearly free turns often give, count as real. The terms include the spin's multiplicity and the symmetry number, which for a complex and its clusters is that of its donors on the nearest ideal polyhedron, halved if it's chiral and its ligand isn't. A linear complex has the whole molecule's, if that is larger. Other forms, conformers and orbital degeneracy aren't counted. Solutes are at 1 mol/L, and water is the pure liquid.", "stand_ins": "So it searched again, with a closed-shell element standing in for the centre, for the forms and outer waters of [Fe(C₁₀H₁₂N₂O₈)(H₂O)]⁻. DFT relaxed both results with the real element, and the second was taken if it was clearly lower or a new form.", "energies": "Final energies are single points by PySCF, in the def2-TZVPD basis with density fitting, in SMD's continuum of water at 25 °C, with SMD18's radii for Br and I and at least 2 Å for each metal. Elements past Kr have def2's scalar-relativistic core potentials, and there is no other relativity, no spin–orbit coupling and no counterpoise correction. The second continuum is C-PCM, with 1.2 times the van der Waals radii (1.32 Å for H, and at least 2.4 Å for metals) and no surface tensions. The values in a vacuum are on the same structures. There most ions with two or more negative charges don't bind their last electrons, which only the basis holds in. ωB97M-V was repeated in def2-QZVPPD, as a check of the basis. Psi4 repeated ωB97M-V as a second code, with PCMSolver's IEF-PCM on the same spheres, in the median of five tilings. It began from PySCF's orbitals in a small basis, and took from PySCF SMD's surface tensions and any core potentials' integrals. Open shells are unrestricted. Several fillings of the centre's open shell were tried where its levels lie close.", "water": "With outer waters, a water molecule's chemical potential is the step from (H₂O)₁₂ to (H₂O)₁₃, by the means of about 16 searches of each. Without them, it's that of one molecule in the continuum, at 55.34 mol/L.", "properties": "Charges, spins and Wiberg's bond orders are of ωB97M-V's orbitals in SMD, in intrinsic atomic orbitals that are built on the free atoms' Hartree–Fock orbitals. The frontier levels are that calculation's too, where the lowest empty one is often a diffuse state, and the dipole is about the centre of mass.", "tests": "Of 464 species that were searched again with twice the starts, 13 came out over 14 kJ/mol lower with outer waters, which is 2.5 powers of ten in a constant, and 13 as much higher. The largest fall was 25 kJ/mol. Of 925 searches of outer waters on ions that had several, 1 ended over 25 kJ/mol above their middle one, or the lower of two. Such a stray is left out, but wouldn't be noticed in a complex with a ligand, which nearly always has only one. In 189 reactions with no outer waters, ωB97M-V/def2-QZVPPD was 2.9 kJ/mol from the main method on average (4.2% of their free energies' mean size). In 189 reactions with no outer waters, ωB97M-V by Psi4 was 0.9 kJ/mol from the main method on average (1.3% of their free energies' mean size).", "runs": "The runs below include those on rival forms, whose warnings needn't apply to the forms that are used."}, "results": [{"model": "with 12 outer waters", "equation": "[Fe(H₂O)₆]³⁺ + C₁₀H₁₂N₂O₈⁴⁻ ⇌ [Fe(C₁₀H₁₂N₂O₈)(H₂O)]⁻ + 5 H₂O", "known_error": "Against 553 binding constants that were measured, or follow from measured constants, ωB97M-V's values with 12 outer waters were 2.5 powers of ten off on average (50% of their mean size), with a mean error of +1.8. The other methods' average misses were: PBE0-D3(BJ) 3.3, r²SCAN-D4 2.9, CCSD(T) 2.5 (on 131). Between like-charged cases that differ only in the ion or the ligand, the 2741 changes were off by 67% of their measured mean size, and 92% of the 1754 of a power of ten or more had the right sign. Within one oxidation state, the 2708 changes were off by 67% of their measured mean size, and 92% of the 1736 of a power of ten or more had the right sign. The check of ωB97M-V, whose marks were 2 powers of ten, 50% and 85%, was missed. For the 80 with a ligand that we class, like this one, as binding by three or more donors, the mean error was +6.2, with a standard deviation of 4.0. For the 6 with this case's charges, the mean error was +11.4, with a standard deviation of 2.8. For the 19 with this ion, the mean error was +2.4, with a standard deviation of 4.2. For the 21 with this ligand, the mean error was +11.7, with a standard deviation of 2.4.", "scatter": "Independent searches of one solute's outer waters scatter by about 6 kJ/mol, which here is a standard deviation of about 1.3 in the value.", "log₁₀ K of binding": {"ωB97M-V": 43.6, "PBE0-D3(BJ)": 45.4, "r²SCAN-D4": 46.9}, "agreement": "The 3 methods agree in sign, and span 3.3, or 8% of ωB97M-V's value. They share the structures and the model of the water, whose errors aren't in that spread."}, {"model": "with no outer waters", "equation": "[Fe(H₂O)₆]³⁺ + C₁₀H₁₂N₂O₈⁴⁻ ⇌ [Fe(C₁₀H₁₂N₂O₈)(H₂O)]⁻ + 5 H₂O", "known_error": "Against 553 binding constants that were measured, or follow from measured constants, ωB97M-V's values with no outer waters were 9.3 powers of ten off on average (185% of their mean size), with a mean error of +9.3. The other methods' average misses were: PBE0-D3(BJ) 10.0, r²SCAN-D4 10.1, LC-ωPBE-D3(BJ) 10.4, CCSD(T) 9.1 (on 188). Between like-charged cases that differ only in the ion or the ligand, the 2741 changes were off by 121% of their measured mean size, and 93% of the 1754 of a power of ten or more had the right sign. Within one oxidation state, the 2708 changes were off by 120% of their measured mean size, and 93% of the 1736 of a power of ten or more had the right sign. The check of ωB97M-V, whose marks were 2 powers of ten, 50% and 85%, was missed. For the 80 with a ligand that we class, like this one, as binding by three or more donors, the mean error was +16.8, with a standard deviation of 9.9. For the 6 with this case's charges, the mean error was +37.6, with a standard deviation of 11.6. For the 19 with this ion, the mean error was +18.2, with a standard deviation of 9.7. For the 21 with this ligand, the mean error was +27.0, with a standard deviation of 9.8.", "log₁₀ K of binding": {"ωB97M-V": 71.5, "PBE0-D3(BJ)": 72.6, "r²SCAN-D4": 73.9, "LC-ωPBE-D3(BJ)": 74.9}, "agreement": "The 4 methods agree in sign, and span 3.4, or 5% of ωB97M-V's value. They share the structures and the model of the water, whose errors aren't in that spread.", "in_another_continuum": {"ωB97M-V in C-PCM": 95.6}, "repeats": {"ωB97M-V": 71.46, "ωB97M-V/def2-QZVPPD": 70.44, "ωB97M-V by Psi4": 71.27}}], "free_energy's_parts_kJ_per_mol": {"ωB97M-V energy in a vacuum": -4191.1, "ωB97M-V SMD solvation": 3859.7, "B3LYP-D4 nuclear motion, with spin and symmetry": -76.6, "total with no outer waters": -407.9, "ωB97M-V change to the model with outer waters": 158.8, "total with 12 outer waters": -249.1}, "species": [{"species": "[Fe(H₂O)₆]³⁺", "spin": "sextet", "spins_tried": ["sextet"], "ωB97M-V_⟨S²⟩": 8.754, "coordination_number": 6, "shape": "octahedral", "bonds_to_the_centre": [{"donor": "H₂O", "B3LYP-D4_lengths_Å": [2.031, 2.032, 2.033, 2.034, 2.035, 2.036], "ωB97M-V_bond_orders": [0.27, 0.26, 0.27, 0.27, 0.27, 0.27]}], "ωB97M-V_charges_e": {"Fe": 2.03, "H₂O, on average": 0.16}, "ωB97M-V_spin_on_the_centre": 4.42, "most_positive_proton": {"on": "O", "ωB97M-V_charge_e": 0.46, "B3LYP-D4_bond_length_Å": 0.974}, "ωB97M-V_levels_eV": {"highest filled": -12.939, "lowest empty": -2.692}, "ωB97M-V_dipole_D": 3.85, "ωB97M-V_SMD_solvation_energy_kJ_per_mol": -1959.8, "B3LYP-D4_zero_point_energy_kJ_per_mol": 389.2, "symmetry_number": 24, "searched": {"relaxations by the learned potential": 264, "constitutions ranked by DFT": 7, "forms that DFT began to relax": 4}, "its_clusters_with_outer_waters": [{"hydrogen_bonds_given_to_the_outer_waters": 12, "hydrogen_bonds_taken_from_them": 2, "ωB97M-V_charge_on_them_e": 1.03, "B3LYP-D4_bonds_to_the_centre_Å": {"H₂O": [2.023, 2.024, 2.038, 2.044, 2.055, 2.057]}, "ωB97M-V_chemical_potential_less_that_with_no_outer_waters_kJ_per_mol": -102.1}, {"hydrogen_bonds_given_to_the_outer_waters": 12, "hydrogen_bonds_taken_from_them": 1, "ωB97M-V_charge_on_them_e": 1.04, "B3LYP-D4_bonds_to_the_centre_Å": {"H₂O": [2.01, 2.022, 2.025, 2.03, 2.066, 2.083]}, "ωB97M-V_chemical_potential_less_that_with_no_outer_waters_kJ_per_mol": -101.3}, {"hydrogen_bonds_given_to_the_outer_waters": 12, "hydrogen_bonds_taken_from_them": 1, "ωB97M-V_charge_on_them_e": 1.06, "B3LYP-D4_bonds_to_the_centre_Å": {"H₂O": [2.021, 2.022, 2.025, 2.046, 2.066, 2.074]}, "ωB97M-V_chemical_potential_less_that_with_no_outer_waters_kJ_per_mol": -102.6}]}, {"species": "C₁₀H₁₂N₂O₈⁴⁻", "spin": "singlet", "ωB97M-V_most_negative_donor's_charge_e": -0.8, "ωB97M-V_levels_eV": {"highest filled": -7.867, "lowest empty": 1.064}, "ωB97M-V_dipole_D": 9.21, "ωB97M-V_SMD_solvation_energy_kJ_per_mol": -2376.1, "B3LYP-D4_zero_point_energy_kJ_per_mol": 605.6, "symmetry_number": 1, "searched": {"relaxations by the learned potential": 352, "constitutions ranked by DFT": 1, "forms that DFT began to relax": 5}, "its_clusters_with_outer_waters": [{"hydrogen_bonds_given_to_the_outer_waters": 0, "hydrogen_bonds_taken_from_them": 13, "ωB97M-V_charge_on_them_e": -1.1, "ωB97M-V_chemical_potential_less_that_with_no_outer_waters_kJ_per_mol": -44.9}, {"hydrogen_bonds_given_to_the_outer_waters": 0, "hydrogen_bonds_taken_from_them": 13, "ωB97M-V_charge_on_them_e": -1.1, "ωB97M-V_chemical_potential_less_that_with_no_outer_waters_kJ_per_mol": -43.7}, {"hydrogen_bonds_given_to_the_outer_waters": 0, "hydrogen_bonds_taken_from_them": 13, "ωB97M-V_charge_on_them_e": -1.13, "ωB97M-V_chemical_potential_less_that_with_no_outer_waters_kJ_per_mol": -47.0}]}, {"species": "[Fe(C₁₀H₁₂N₂O₈)(H₂O)]⁻", "spin": "sextet", "spins_tried": ["sextet"], "ωB97M-V_⟨S²⟩": 8.757, "coordination_number": 7, "shape": "pentagonal bipyramidal", "opposite_each_other": ["carboxyl O of C₁₀H₁₂N₂O₈ and carboxyl O of C₁₀H₁₂N₂O₈"], "bonds_to_the_centre": [{"donor": "carboxyl O of C₁₀H₁₂N₂O₈", "B3LYP-D4_lengths_Å": [1.985, 1.988, 2.105, 2.11], "ωB97M-V_bond_orders": [0.31, 0.31, 0.25, 0.24]}, {"donor": "amine N of C₁₀H₁₂N₂O₈", "B3LYP-D4_lengths_Å": [2.345, 2.347], "ωB97M-V_bond_orders": [0.22, 0.22]}, {"donor": "H₂O", "B3LYP-D4_lengths_Å": [2.218], "ωB97M-V_bond_orders": [0.16]}], "ωB97M-V_charges_e": {"Fe": 1.84, "C₁₀H₁₂N₂O₈": -2.92, "H₂O": 0.08}, "ωB97M-V_spin_on_the_centre": 4.27, "most_positive_proton": {"on": "O", "ωB97M-V_charge_e": 0.428, "B3LYP-D4_bond_length_Å": 0.97}, "ωB97M-V_levels_eV": {"highest filled": -9.477, "lowest empty": -0.716}, "ωB97M-V_dipole_D": 11.55, "ωB97M-V_SMD_solvation_energy_kJ_per_mol": -322.2, "B3LYP-D4_zero_point_energy_kJ_per_mol": 691.0, "symmetry_number": 1.0, "searched": {"relaxations by the learned potential": 2160, "constitutions ranked by DFT": 99, "forms that DFT began to relax": 16}, "other_forms": [{"form": "[Fe(C₁₀H₁₂N₂O₈)]⁻", "spin": "sextet", "shape": "octahedral", "donors": {"carboxyl O of C₁₀H₁₂N₂O₈": 4, "amine N of C₁₀H₁₂N₂O₈": 2}, "free_energy_above_it_with_no_outer_waters_kJ_per_mol": {"ωB97M-V": -5.4, "PBE0-D3(BJ)": -12.0, "r²SCAN-D4": -3.9, "LC-ωPBE-D3(BJ)": -16.8}}], "B3LYP-D4_harmonic_wavenumbers_cm⁻¹": "25 44 47 61 77 109 114 144 147 158 162 172 187 188 202 239 252 265 267 283 293 295 325 362 374 389 399 408 437 465 467 500 513 551 559 586 587 596 628 673 721 723 733 739 858 889 937 940 952 953 974 984 986 992 1018 1033 1089 1129 1137 1139 1194 1232 1261 1284 1289 1306 1321 1334 1338 1344 1347 1372 1379 1382 1400 1402 1417 1428 1430 1440 1450 1472 1480 1520 1636 1637 1647 1662 3043 3050 3056 3056 3064 3065 3117 3119 3120 3122 3123 3132 3749 3840", "B3LYP-D4_atoms_Å": "Fe 0.000 0.000 0.000; O 0.415 -0.510 2.005; C 1.328 0.086 2.680; O 1.751 -0.301 3.780; C 1.919 1.325 2.023; N 0.985 1.864 1.027; C -0.139 2.580 1.665; C -1.518 2.184 1.148; O -1.591 1.105 0.446; O -2.497 2.875 1.447; C 1.672 2.685 0.008; C 0.810 2.807 -1.228; N 0.491 1.468 -1.764; C 1.644 0.845 -2.446; C 2.416 -0.152 -1.588; O 1.816 -0.597 -0.537; O 3.540 -0.520 -1.944; C -0.701 1.485 -2.621; C -1.337 0.103 -2.673; O -1.035 -0.679 -1.702; O -2.114 -0.192 -3.594; H 2.843 1.010 1.516; H 2.189 2.074 2.784; H -0.151 2.364 2.744; H -0.020 3.670 1.564; H 2.629 2.204 -0.230; H 1.901 3.687 0.408; H -0.134 3.314 -0.991; H 1.326 3.416 -1.989; H 2.338 1.611 -2.826; H 1.293 0.273 -3.318; H -0.475 1.843 -3.638; H -1.448 2.164 -2.184; O -0.746 -2.052 0.388; H -0.944 -2.198 1.327; H -1.550 -2.263 -0.113", "forms_compared_with_outer_waters": {"about": "Each is from its own search, and as DFT left it. Their free energies are by ωB97M-V and the learned potential's vibrations, and are unsure by about 10 kJ/mol. ", "forms": [{"form": "[Fe(C₁₀H₁₂N₂O₈)(H₂O)]⁻", "spin": "sextet", "shape": "pentagonal bipyramidal", "donors": {"carboxyl O of C₁₀H₁₂N₂O₈": 4, "amine N of C₁₀H₁₂N₂O₈": 2, "H₂O": 1}, "free_energy_kJ_per_mol": 0}, {"form": "[Fe(C₁₀H₁₂N₂O₈)]⁻", "spin": "sextet", "shape": "octahedral", "donors": {"carboxyl O of C₁₀H₁₂N₂O₈": 4, "amine N of C₁₀H₁₂N₂O₈": 2}, "free_energy_kJ_per_mol": 47}]}, "its_clusters_with_outer_waters": [{"hydrogen_bonds_given_to_the_outer_waters": 2, "hydrogen_bonds_taken_from_them": 7, "ωB97M-V_charge_on_them_e": -0.31, "B3LYP-D4_bonds_to_the_centre_Å": {"carboxyl O of C₁₀H₁₂N₂O₈": [1.982, 1.992, 2.115, 2.123], "amine N of C₁₀H₁₂N₂O₈": [2.361, 2.377], "H₂O": [2.097]}, "ωB97M-V_chemical_potential_less_that_with_no_outer_waters_kJ_per_mol": -33.6}], "the_first_cluster's_B3LYP-D4_atoms_Å": "Fe 0.000 0.000 0.000; O 0.270 -0.236 2.092; C 1.154 0.425 2.741; O 1.553 0.127 3.880; C 1.733 1.622 2.011; N 0.855 2.009 0.899; C -0.348 2.725 1.374; C -1.666 2.235 0.781; O -1.644 1.094 0.172; O -2.689 2.906 0.933; C 1.592 2.761 -0.137; C 0.845 2.719 -1.449; N 0.631 1.319 -1.874; C 1.870 0.680 -2.362; C 2.569 -0.209 -1.343; O 1.886 -0.561 -0.308; O 3.726 -0.589 -1.561; C -0.460 1.210 -2.849; C -1.088 -0.168 -2.779; O -0.819 -0.859 -1.750; O -1.860 -0.553 -3.688; H 2.710 1.316 1.610; H 1.904 2.454 2.713; H -0.450 2.598 2.462; H -0.260 3.807 1.190; H 2.587 2.312 -0.243; H 1.740 3.808 0.177; H -0.137 3.198 -1.349; H 1.405 3.276 -2.219; H 2.585 1.431 -2.732; H 1.637 0.021 -3.212; H -0.128 1.432 -3.876; H -1.250 1.931 -2.594; O -0.770 -1.878 0.527; H -0.429 -2.392 1.296; H -1.035 -2.530 -0.163; O -2.291 0.942 -5.959; H -2.118 0.409 -5.147; H -2.129 0.330 -6.692; O 1.119 -4.294 -1.413; H 0.157 -4.141 -1.313; H 1.528 -3.882 -0.621; O 2.369 -3.053 0.811; H 3.336 -3.110 0.646; H 2.157 -2.143 0.507; O 4.972 -2.546 -0.035; H 5.361 -3.162 -0.674; H 4.551 -1.842 -0.585; O -3.897 -0.642 -0.142; H -3.753 -1.191 -0.944; H -3.134 -0.030 -0.097; O -2.210 -4.595 1.565; H -2.447 -5.445 1.965; H -1.324 -4.359 1.928; O -3.495 -2.318 -2.376; H -2.941 -1.749 -2.968; H -4.255 -2.602 -2.905; O 0.209 -3.589 2.441; H 0.258 -3.102 3.301; H 1.094 -3.518 2.019; O 0.115 -2.102 4.763; H 0.704 -1.350 4.517; H -0.773 -1.754 4.525; O -3.783 -2.302 2.072; H -3.811 -1.764 1.244; H -3.274 -3.113 1.854; O -2.063 -0.759 3.583; H -1.328 -0.545 2.971; H -2.678 -1.322 3.052; O -1.666 -3.925 -1.070; H -2.034 -4.298 -0.239; H -2.398 -3.460 -1.537"}], "run_times": ["a search by a learned potential (OrbMol-v2, with a cheap continuum), with single points by B3LYP-D4 in C-PCM water in PySCF, 2 runs (3 to 22 atoms): 18 to 140 s each on 8 vCPUs (AMD EPYC, Intel Xeon).", "relaxation of the likeliest forms by B3LYP-D4 in C-PCM water, in PySCF (22 atoms): 554 s on 8 vCPUs (AMD EPYC).", "a search by a learned potential (OrbMol-v2, with a cheap continuum), with single points and forces by B3LYP-D4 in C-PCM water in PySCF (22 atoms): 166 s on 8 vCPUs (AMD EPYC).", "relaxation of the likeliest forms by B3LYP-D4 in C-PCM water, in PySCF (3 atoms): 17 s on 4 vCPUs (AMD EPYC).", "vibrations by B3LYP-D4 in C-PCM water, in PySCF (3 atoms): 5 s on 4 vCPUs (AMD EPYC).", "def2-TZVPD single points in PySCF, in four functionals in SMD water, and in ωB97M-V also in C-PCM and a vacuum, 4 runs (3 to 22 atoms): 11 to 854 s each on 4 vCPUs (AMD EPYC).", "vibrations by B3LYP-D4 in C-PCM water, in PySCF (19 atoms): 302 s on 16 vCPUs (AMD EPYC).", "a search of outer waters by a learned potential (OrbMol-v2, with a cheap continuum), 8 runs (55 to 72 atoms): 884 to 1,712 s each on 32 vCPUs (AMD EPYC, Intel Xeon).", "relaxation with outer waters by B3LYP-D4 in C-PCM water, in PySCF, 3 runs (55 atoms): 857 to 1,444 s each on 16 vCPUs (AMD EPYC, Intel Xeon).", "def2-TZVPD single points in PySCF, in three functionals in SMD water, 3 runs (55 atoms): 1,292 to 1,897 s each on 16 vCPUs (AMD EPYC).", "vibrations with outer waters by B3LYP-D4 in C-PCM water, in PySCF, 33 runs (55 to 72 atoms): 1,480 to 4,844 s each on 32 vCPUs (AMD EPYC, Intel Xeon).", "a search by a learned potential (OrbMol-v2, with a cheap continuum), with single points by B3LYP-D4 in C-PCM water in PySCF, 2 runs (32 to 45 atoms): 749 to 1,855 s each on 16 vCPUs (AMD EPYC).", "relaxation of the likeliest forms by B3LYP-D4 in C-PCM water, in PySCF, 4 runs (32 to 36 atoms): 369 to 1,990 s each on 16 vCPUs (AMD EPYC, Intel Xeon).", "def2-TZVPD single points in PySCF, in four functionals in SMD water, and in ωB97M-V also in C-PCM and a vacuum, 4 runs (32 atoms): 1,135 to 1,642 s each on 8 vCPUs (AMD EPYC).", "vibrations by B3LYP-D4 in C-PCM water, in PySCF, 5 runs (32 to 36 atoms): 958 to 1,930 s each on 32 vCPUs (AMD EPYC, Intel Xeon).", "relaxation with outer waters by B3LYP-D4 in C-PCM water, in PySCF, 7 runs (68 to 72 atoms): 1,056 to 2,728 s each on 32 vCPUs (AMD EPYC, Intel Xeon).", "def2-TZVPD single points in PySCF, in three functionals in SMD water, 5 runs (68 to 72 atoms): 1,332 to 2,207 s each on 60 vCPUs (Intel Xeon).", "a search by a learned potential (OrbMol-v2, with a cheap continuum), with single points and forces by B3LYP-D4 in C-PCM water in PySCF, 2 runs (45 atoms): 3,484 to 3,677 s each on 16 vCPUs (AMD EPYC).", "relaxation of the likeliest forms by B3LYP-D4 in C-PCM water, in PySCF, 2 runs (39 atoms): 595 to 606 s each on 32 vCPUs (AMD EPYC).", "a search by a learned potential (OrbMol-v2, with a cheap continuum and a closed-shell stand-in for the centre), with single points by B3LYP-D4 in C-PCM water in PySCF (45 atoms): 1,661 s on 16 vCPUs (AMD EPYC).", "a search by a learned potential (OrbMol-v2, with a cheap continuum and a closed-shell stand-in for the centre), with single points and forces by B3LYP-D4 in C-PCM water in PySCF, 2 runs (45 atoms): 3,079 to 4,378 s each on 16 vCPUs (AMD EPYC, Intel Xeon).", "def2-TZVPD single points in PySCF, in four functionals in SMD water, and in ωB97M-V also in C-PCM and a vacuum, 7 runs (33 to 39 atoms): 1,610 to 2,348 s each on 16 vCPUs (AMD EPYC, Intel Xeon).", "a search of outer waters by a learned potential (OrbMol-v2, with a cheap continuum), with a closed-shell stand-in for the centre, 2 runs (69 to 72 atoms): 1,934 to 1,992 s each on 32 vCPUs (AMD EPYC, Intel Xeon).", "ωB97M-V/def2-QZVPPD single point in SMD water, in PySCF (19 atoms): 351 s on 8 vCPUs (AMD EPYC).", "ωB97M-V/def2-QZVPPD single point in SMD water, in PySCF (32 atoms): 348 s on 32 vCPUs (AMD EPYC).", "ωB97M-V/def2-QZVPPD single point in SMD water, in PySCF (36 atoms): 753 s on 60 vCPUs (Intel Xeon).", "ωB97M-V/def2-QZVPPD single point in SMD water, in PySCF (3 atoms): 8 s on 4 vCPUs (AMD EPYC)."]}